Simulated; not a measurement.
{"step": "SiHCl2* → SiCl2* + H*", "face": "C49-TiSi₂(021)", "about": "Part of a network of reactions for the thermal atomic layer deposition of TiSi2 on itself. The slab was cut from the crystal at rev-vdW-DF2's lattice (a = 3.537, b = 13.585, c = 3.572 Å), and is 8.6 Å thick, with its lowest 56% of atoms held and Si outermost. In rev-vdW-DF2 it had the lowest surface energy, by only 0.1%, of 34 endings of 9 low-index faces that aren't polar, each in its smallest cell, at chemical potentials midway between those of the film's equilibria with its two neighbouring solids. In rev-vdW-DF2's tests of this slab with Cl, CO and an adatom, a finer k-mesh than the energies' moved an energy of adsorption by up to 0.010 eV (0.7%), a wider cell (where the site was the same) by 0.01 eV (0.8%), and more held layers by 0.04 eV (3.3%), where the percentages are of those energies' mean size. By rev-vdW-DF2's static energies this ending would take up more Si even at the film's Si-poor limit, so a lone fragment here binds to a face that would probably be partly covered. The solid TiSi2 of a cycle's reactions is the usual form, against which this one's static energy is -0.015 eV an atom in rev-vdW-DF2. The film is taken to be this form of the crystal, though it may grow in another, or be amorphous.", "method": "Plane-wave PAW DFT in our DFT code. rev-vdW-DF2 made the structures and vibrations, from starts that learned potentials proposed, and r²SCAN+rVV10, optB88-vdW and RPBE are single points on those structures. optB88-vdW is close kin to rev-vdW-DF2, so their agreement shows little, and RPBE has no dispersion, so it binds large fragments too weakly. A star marks what is adsorbed. Each fragment is alone in its cell on a clean face, where a film that grows is crowded and rough. Energies are electronic, with no zero-point energy unless they say so. The slab is Ti30Si60, with its lowest 50 atoms held, in a cell of 1.36 nm² by 25 Å, with a dipole correction. Its k-mesh is 2×2 shifted for structures and 3×3 for energies, which are extrapolated from a Gaussian smearing of 0.2 eV. Each energy had a search for lower electronic states. rev-vdW-DF2's also tested for a magnet, and the other methods have spin only where it found one. Wavenumbers are with the slab held still, so by the reduced mass the stretch of a bond to one of its atoms is too low, by up to about half where that atom is much the lighter. Reactants and products are each at their lowest found, and apart, from runs that aren't among those timed here. Atoms count as bonded within 1.22 times the sum of their covalent radii plus 0.1 Å, and hollows of different stacking aren't told apart.", "search": "The learned potential PET-MAD began 18 scans and 40 guesses with the bonds half made, and refined the lowest, which it also tried at 24 other places. Another learned potential climbed from 32 copies of the lowest tops. DFT tried 2 of the lowest paths, and a lower one may exist. Moves between sites and conformers are taken to be faster than the step. One calculator jumped between all these structures, which is the likely cause of any warning on its trajectory's energy.", "known_errors": ["Against 15 barriers of small molecules on Ru, Rh, Ir and NiAl, derived from measurements (three are those of functionals that match molecular beams, one of them RPBE), the mean absolute error was 0.41 eV (46% of the mean size) in rev-vdW-DF2, 0.50 (55%) in r²SCAN+rVV10, 0.35 (39%) in optB88-vdW and 0.16 (18%) in RPBE. On average rev-vdW-DF2 put the 7 from the gas 0.56 eV (77%) too low, the 5 splittings on the surface 0.29 eV (31%) too low and the 3 recombinations 0.28 eV (22%) too high. In rev-vdW-DF2, 29 differences between them of over 0.2 eV (0.87 on average) were 58% off, and 86% had the right sign. So rev-vdW-DF2 missed our pass mark (0.2 eV and 25%, with differences under 50% off and 85% right in sign). RPBE met it. Trends between faces are barely tested. No measured case had a halogen, a precursor or a large ligand, or was on Mo or a silicide.", "A random 162 steps were searched again on PET-MAD alone, about three times as hard and from another seed. In rev-vdW-DF2 its top was over 0.1 eV lower (about 14% of a typical barrier) in 24, and that much higher in 11. Only 10 of the lower ones were converged saddles that lead to the products, and those were at most 0.5 eV lower.", "As a test of the program alone, VASP made r²SCAN+rVV10 single points on the same structures for 1099 steps of smaller fragments without spin. Its barriers differed from our DFT code's by a mean 0.004 eV (0.6% of their mean size), and by at most 0.03."], "outcome": "The top is a saddle that was converged on DFT's forces, with a negative curvature along its mode. DFT relaxations from its two sides gave the structures before and after it. Those could stop at 0.05 eV/Å, so either may be a shelf and no true minimum.", "top_above_the_reactants_eV": {"rev-vdW-DF2": 0.46, "r²SCAN+rVV10": 0.57, "optB88-vdW": 0.48, "RPBE": 0.52, "range": "0.11 eV, 22% of their mean size (0.11 eV without RPBE)"}, "reaction_energy_eV": {"rev-vdW-DF2": -0.21, "r²SCAN+rVV10": -0.31, "optB88-vdW": -0.16, "RPBE": -0.25, "range": "0.15 eV, 65% of their mean size (0.15 eV without RPBE)", "signs": "agree"}, "rates": {"about": "By transition-state theory, at kT/h over the highest in free energy of the top and the two sides, with no tunnelling, diffusion or count of equivalent paths. Where two fragments meet, a constant is per site, and is to be multiplied by both coverages. The adsorbate's atoms vibrate harmonically on a rigid slab, with imaginary modes and those under 50 cm⁻¹ raised to that, which understates the entropy of what is loosely bound.", "°C": [200, 300, 400], "forward": {"rev-vdW-DF2_zero_point_change_to_the_top_eV": -0.08, "rev-vdW-DF2_prefactor_over_the_top_at_300_°C_per_s": "7.6e+12", "log10_rate_constant_per_s": {"rev-vdW-DF2": [8.7, 9.5, 10.1], "r²SCAN+rVV10": [7.5, 8.5, 9.2], "optB88-vdW": [8.5, 9.3, 9.9], "RPBE": [8.1, 9.0, 9.6], "range": [1.2, 1.0, 0.9], "range_without_RPBE": [1.2, 1.0, 0.9]}}, "backward": {"rev-vdW-DF2_zero_point_change_to_the_top_eV": -0.04, "rev-vdW-DF2_prefactor_over_the_top_at_300_°C_per_s": "6.4e+12", "log10_rate_constant_per_s": {"rev-vdW-DF2": [6.0, 7.2, 8.1], "r²SCAN+rVV10": [3.7, 5.4, 6.5], "optB88-vdW": [6.3, 7.4, 8.3], "RPBE": [5.0, 6.4, 7.4], "range": [2.6, 2.0, 1.8], "range_without_RPBE": [2.6, 2.0, 1.8]}}}, "in_rev-vdW-DF2": {"apart": {"SiHCl2*": "Si to 1 Si and 1 Ti; H to 1 Ti", "SiCl2*": "Si to 2 Si", "H*": "H to 1 Si"}, "along_the_path": {"before": {"eV_against_the_top_on_the_structures_mesh": -0.44, "parting_Si2–H3_Å": 1.56, "bonded": "Si to 1 Si and 1 Ti; H to 1 Ti"}, "top": {"eV_against_the_top_on_the_structures_mesh": 0.0, "parting_Si2–H3_Å": 2.22, "bonded": "Si to 1 Si and 1 Ti; H to 1 Si and 1 Ti"}, "after": {"eV_against_the_top_on_the_structures_mesh": -0.05, "parting_Si2–H3_Å": 2.6, "bonded": "Si to 1 Si and 1 Ti; H to 1 Si and 2 Ti"}}, "at_the_top": {"bonds_to_the_slab_Å": {"Si2–Si(s)": [2.36], "Si2–Ti(s)": [2.59], "H3–Si(s)": [1.66], "H3–Ti(s)": [1.93]}, "own_bonds_Å": {"Cl1–Si2": 2.09, "Si2–Cl4": 2.09}, "bader_charge_e": -0.8, "bader_charges_e": {"Cl1": -0.74, "Si2": 1.23, "H3": -0.56, "Cl4": -0.73}, "work_function_eV": {"clean": 4.95, "with_it": 5.18}, "d_band_centre_of_the_bonded_atoms_when_clean_eV": 1.01, "largest_move_of_a_slab_atom_Å": 0.26, "wavenumbers_cm-1": "247i 43 65 70 122 124 216 255 491 497 1025 1247", "structure_Å": "Cl1 0.00 0.00 2.55; Si2 1.36 -0.99 1.32; H3 3.37 -0.83 0.41; Cl4 2.49 -2.11 2.67; Ti(s) 2.22 -0.24 -1.01; Si(s) 0.33 -2.38 -0.29; Si(s) 4.74 0.03 0.01"}}, "run_times": ["a search for a fragment's poses with the learned potential PET-MAD (94 atoms): 675 s on 16 vCPUs (Intel Xeon).", "a search for a step's saddles with the learned potential PET-MAD (94 atoms): 1,857 s on 16 vCPUs (Intel Xeon).", "rev-vdW-DF2 search for a saddle and its ends in our DFT code, with the learned potential PET-MAD choosing the steps (94 atoms): 390 s on 16 vCPUs (AMD EPYC).", "rev-vdW-DF2 relaxation of a slab in our DFT code (90 atoms): 52 s on 16 vCPUs (Intel Xeon).", "rev-vdW-DF2 single point on a slab in our DFT code, with a search for lower electronic states, 3 runs (90 to 94 atoms): 31 to 538 s each on 16 vCPUs (AMD EPYC, Intel Xeon).", "r²SCAN+rVV10 single point on a slab in our DFT code, with a search for lower electronic states, 2 runs (90 to 94 atoms): 119 to 203 s each on 16 vCPUs (AMD EPYC, Intel Xeon).", "optB88-vdW single point on a slab in our DFT code, with a search for lower electronic states, 2 runs (90 to 94 atoms): 33 to 145 s each on 16 vCPUs (AMD EPYC, Intel Xeon).", "RPBE single point on a slab in our DFT code, with a search for lower electronic states, 2 runs (90 to 94 atoms): 32 to 44 s each on 16 vCPUs (AMD EPYC).", "searches for saddles and their ends with a learned potential, and not DFT (94 atoms): 16 s on one shared H100.", "rev-vdW-DF2 force constants of an adsorbate by finite differences in our DFT code (94 atoms): 1,064 s on 16 vCPUs (Intel Xeon)."]}